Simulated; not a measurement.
{"material": "amorphous SiO₂/largely crystalline HfO₂ with an oxide layer of 75% Ta and 25% Ga", "family": "dipole layers between amorphous silica and largely crystalline hafnia", "design": {"dopant": "Ga", "codopant": "Ta", "share": 75}, "added_cations_1e14_per_cm2": {"Ga": 1.81, "Ta": 5.44}, "method": "Learned potentials made this structure. NEP89 quenched the two films, and PET-MAD relaxed them, and then, with every mass set to 25 u, melted the middle of the stack at 5000 K, held it at 3200 K for 4.5 ps, cooled it to 1400 K in 9 ps and then to 100 K, and relaxed it. r²SCAN at 500 eV (PAW, Γ point, dipole correction) then relaxed it for up to 12 steps, towards 0.12 eV/Å. Atoms tagged 0 stayed where the potentials put them, and those tagged 2 moved as one body. The undoped stacks' and crystalline oxides' values were calculated beforehand in the DFT code, with the same PAW files. A threshold shift is the vacuum step of a blank, which is the same stack with a layer of HfO₂, less this stack's.", "check_against_measurements": "This method missed its check: for six elements, differences between mean shifts were 0.32 V off, where 0.25 was allowed and predicting no change gives 0.44. That supports a large change's direction, and not its size. The other quantities are unchecked. No measured shift was compared for Ga.", "limits": "There is no silicon channel, gate metal or fixed charge, and the layer was put at the interface by hand. The potentials have no explicit long-range electrostatics. PET-MAD's energies favour large dipoles more than r²SCAN's do, so it probably exaggerates differences between layers. The slab's free faces can set its gap. The melt's height is fixed by an assumed volume for each oxide, which the added thickness mostly repeats.", "note": "This is one small glass. Its step scatters from glass to glass by 0.6 to 1.2 V, depending on the layer, so only the mean of many is a prediction. A state's shares are as the DFT code divides it among the atoms, and another division would give other shares.", "zero_of_the_shifts": "The blank only adds HfO₂ to HfO₂, which should shift nothing, yet its vacuum step lies 0.26 ± 0.05 V from that of the stack with no layer, for an unknown cause. So the zero of these shifts is unsure by about that much, and those from the blank were mostly more negative than the measured ones. This layer's mean shift is negative from the blank and positive from the stack with no layer, so the calculation doesn't show which way it moves a threshold.", "threshold_shift_of_all_cells_V": {"mean": -0.124, "standard_error": 0.075, "cells": 127, "mean_from_the_stack_with_no_layer": 0.145}, "r2SCAN": {"vacuum_step_hafnia_less_silica_eV": 0.963, "slab_gap_eV": 2.657, "highest_filled_state_shares": {"O": 0.95, "Si": 0.0, "Hf": 0.05, "Ta": 0.0, "Ga": 0.0}, "lowest_empty_state_shares": {"O": 0.41, "Si": 0.03, "Hf": 0.0, "Ta": 0.56, "Ga": 0.0}, "threshold_shift_V": -2.522, "largest_force_left_eV_per_angstrom": 0.059, "dopants": {"Ga": {"effective_coordination_number": 4.24, "oxygen_bond_angstrom": 1.886, "share_of_its_oxygens_on_Si": 0.11, "share_of_its_oxygens_on_Hf": 0.89}, "Ta": {"effective_coordination_number": 4.31, "oxygen_bond_angstrom": 1.894, "share_of_its_oxygens_on_Si": 0.32, "share_of_its_oxygens_on_Hf": 0.6}}, "Si_O_Si_bridges": 42, "oxygens_on_one_Si": 11, "O_O_bonds": 0}, "structure_from_the_learned_potentials": {"cell_angstrom": [10.5, 10.5, 30.0], "elements": "O O Si O O O O Si Si O O Si O O O Si O O Si Si Si O O Si O O O Si O O Si Si O O O O O Si Si O O O Si Si O O Si O O Si O O O O O O O O O Si O Si Si O O O O Si Si O O Si O Hf O Hf O Hf Hf O O Hf Hf O O O O Hf O O O O O O O Hf O Hf O Hf O Hf O O Hf O O Hf O O O Hf O Hf O O O O O Hf O O O Hf O O O O Hf Hf O Hf Hf Hf O O O Hf O O O O O Hf Ta O O O Ta O Ta O Ga Ga Ta O O O O O O O O O Ta Ta O O O O", "tags": "01110100010100111001001000001100110001001010111011101010000110101111011111221112112122221122211211111212211122222222111112111212122112122221122211111111111111111111111111", "positions_angstrom": [[2.293, 9.936, 7.433], [7.603, 0.089, 10.431], [5.518, 6.324, 12.71], [2.93, 4.991, 11.149], [10.026, 10.475, 7.638], [0.008, 3.751, 12.809], [7.614, 9.796, 6.329], [3.198, 8.731, 6.839], [0.568, 2.601, 8.906], [3.563, 1.499, 12.655], [9.346, 1.275, 5.541], [3.243, 8.123, 12.851], [1.461, 1.271, 8.914], [9.196, 4.045, 5.673], [5.749, 2.598, 11.586], [6.692, 6.258, 9.974], [4.798, 5.127, 16.236], [6.15, 9.936, 8.485], [1.002, 10.329, 8.333], [6.747, 3.833, 11.71], [3.392, 6.002, 7.715], [3.493, 7.612, 7.992], [2.992, 3.896, 13.578], [0.441, 7.893, 6.038], [5.853, 1.203, 6.523], [0.282, 7.858, 7.68], [1.754, 5.787, 7.781], [6.083, 5.442, 6.98], [7.847, 7.44, 10.134], [4.928, 0.383, 10.658], [0.398, 6.431, 8.49], [9.341, 2.633, 6.462], [7.078, 4.743, 10.393], [3.534, 2.603, 10.242], [2.081, 8.043, 5.766], [0.166, 2.857, 7.364], [4.703, 9.292, 6.357], [2.964, 4.041, 9.85], [6.062, 10.117, 6.869], [10.09, 9.16, 5.457], [2.198, 1.743, 14.898], [6.029, 2.026, 8.984], [2.666, 5.177, 12.719], [9.2, 10.286, 6.233], [0.974, 9.414, 9.657], [1.448, 3.863, 9.36], [0.924, 8.244, 10.737], [9.614, 5.577, 7.895], [10.11, 8.666, 11.621], [4.397, 1.771, 11.318], [10.064, 2.495, 10.312], [6.267, 6.156, 8.423], [3.817, 6.417, 13.018], [4.55, 5.86, 6.514], [2.334, 8.144, 11.513], [10.116, 6.56, 5.527], [7.469, 5.895, 6.207], [5.995, 3.833, 6.984], [8.076, 2.392, 7.442], [6.198, 0.527, 9.667], [6.34, 6.976, 13.937], [9.087, 5.544, 6.318], [9.656, 2.675, 11.913], [3.85, 4.76, 8.685], [9.055, 5.914, 13.724], [9.622, 1.284, 12.827], [5.64, 6.752, 11.134], [10.48, 5.11, 13.754], [6.465, 2.39, 7.466], [8.146, 3.208, 12.113], [0.548, 6.796, 10.046], [3.413, 2.366, 14.042], [6.287, 4.708, 20.905], [8.1, 0.263, 20.146], [4.644, 0.53, 22.533], [8.136, 1.791, 24.112], [6.589, 1.577, 20.559], [0.851, 5.439, 20.403], [6.108, 8.286, 18.232], [6.382, 2.942, 24.541], [4.802, 2.421, 14.814], [2.863, 3.169, 19.175], [9.882, 4.377, 23.01], [10.023, 6.82, 20.265], [4.643, 5.779, 22.528], [9.889, 0.501, 24.486], [1.132, 0.535, 22.529], [4.638, 7.039, 24.109], [0.445, 7.815, 17.94], [7.541, 8.882, 12.743], [9.892, 8.192, 24.539], [8.139, 8.507, 22.726], [4.641, 8.506, 22.721], [2.27, 6.736, 16.352], [4.484, 9.787, 15.348], [4.637, 1.792, 24.112], [2.902, 4.733, 20.863], [4.82, 0.286, 20.376], [8.463, 1.791, 18.819], [2.952, 8.722, 15.982], [9.89, 10.199, 20.914], [1.134, 1.792, 24.111], [6.393, 2.795, 17.411], [1.133, 3.259, 22.72], [1.135, 7.042, 24.106], [2.894, 10.084, 20.834], [6.956, 8.105, 16.065], [6.023, 9.112, 14.427], [6.392, 0.501, 24.484], [4.636, 3.253, 22.717], [2.885, 5.75, 24.471], [9.889, 9.629, 23.013], [8.132, 5.785, 22.529], [2.884, 4.372, 23.007], [8.133, 3.258, 22.722], [1.127, 5.782, 22.526], [6.482, 9.624, 20.896], [2.427, 1.112, 18.58], [4.47, 7.817, 17.044], [6.255, 3.162, 19.392], [9.827, 4.371, 20.929], [2.886, 8.189, 24.537], [1.268, 2.57, 20.229], [3.794, 6.002, 17.637], [9.506, 7.243, 16.112], [6.387, 5.75, 24.485], [1.91, 5.332, 18.498], [6.386, 8.191, 24.543], [8.248, 5.8, 20.346], [6.392, 9.625, 23.015], [8.144, 0.534, 22.531], [1.184, 0.6, 20.298], [8.732, 3.247, 17.477], [6.385, 4.376, 23.012], [0.098, 0.015, 18.57], [9.884, 2.943, 24.539], [2.886, 0.5, 24.48], [8.138, 7.039, 24.113], [2.885, 2.941, 24.537], [3.137, 2.965, 17.102], [10.032, 4.851, 17.926], [1.138, 8.509, 22.715], [9.882, 5.751, 24.481], [2.889, 9.625, 23.012], [0.502, 6.091, 16.954], [5.299, 10.011, 18.62], [7.79, 5.045, 16.214], [7.226, 7.105, 19.346], [7.954, 6.523, 15.272], [2.354, 8.426, 14.113], [8.77, 0.957, 14.565], [6.002, 4.786, 12.79], [4.63, 5.619, 20.56], [4.995, 3.34, 16.36], [9.86, 9.298, 17.483], [4.571, 7.014, 19.357], [4.359, 2.212, 19.972], [0.209, 2.349, 17.053], [8.19, 9.382, 18.379], [4.582, 4.456, 18.885], [4.718, 8.716, 12.837], [7.061, 0.342, 14.369], [9.513, 10.199, 15.736], [1.612, 10.06, 16.514], [8.298, 8.963, 11.168], [1.783, 1.499, 16.79], [8.572, 2.479, 15.486], [1.269, 5.894, 13.063], [7.852, 4.357, 18.986], [0.358, 4.992, 15.33]]}, "structure_after_r2SCAN": {"cell_angstrom": [10.5, 10.5, 30.0], "elements": "O O Si O O O O Si Si O O Si O O O Si O O Si Si Si O O Si O O O Si O O Si Si O O O O O Si Si O O O Si Si O O Si O O Si O O O O O O O O O Si O Si Si O O O O Si Si O O Si O Hf O Hf O Hf Hf O O Hf Hf O O O O Hf O O O O O O O Hf O Hf O Hf O Hf O O Hf O O Hf O O O Hf O Hf O O O O O Hf O O O Hf O O O O Hf Hf O Hf Hf Hf O O O Hf O O O O O Hf Ta O O O Ta O Ta O Ga Ga Ta O O O O O O O O O Ta Ta O O O O", "tags": "01110100010100111001001000001100110001001010111011101010000110101111011111221112112122221122211211111212211122222222111112111212122112122221122211111111111111111111111111", "positions_angstrom": [[2.293, 9.936, 7.433], [7.6, 0.086, 10.431], [5.468, 6.347, 12.657], [2.96, 5.038, 11.084], [10.026, 10.475, 7.638], [-0.047, 3.846, 12.629], [7.614, 9.796, 6.329], [3.198, 8.731, 6.839], [0.568, 2.601, 8.906], [3.469, 1.541, 12.551], [9.346, 1.275, 5.541], [3.265, 8.211, 12.722], [1.461, 1.271, 8.914], [9.196, 4.045, 5.673], [5.693, 2.634, 11.531], [6.7, 6.27, 9.972], [4.749, 5.261, 15.968], [6.15, 9.936, 8.485], [1.002, 10.329, 8.333], [6.713, 3.843, 11.693], [3.392, 6.002, 7.715], [3.493, 7.612, 7.992], [2.893, 3.965, 13.475], [0.441, 7.893, 6.038], [5.853, 1.203, 6.523], [0.282, 7.858, 7.68], [1.754, 5.787, 7.781], [6.083, 5.442, 6.98], [7.857, 7.445, 10.125], [4.912, 0.388, 10.627], [0.398, 6.431, 8.49], [9.341, 2.633, 6.462], [7.097, 4.758, 10.388], [3.523, 2.594, 10.151], [2.081, 8.043, 5.766], [0.166, 2.857, 7.364], [4.703, 9.292, 6.357], [2.956, 4.043, 9.833], [6.062, 10.117, 6.869], [10.09, 9.16, 5.457], [2.114, 1.806, 14.738], [6.029, 2.026, 8.984], [2.616, 5.261, 12.636], [9.2, 10.286, 6.233], [0.919, 9.407, 9.632], [1.435, 3.87, 9.358], [0.929, 8.242, 10.722], [9.614, 5.577, 7.895], [10.153, 8.66, 11.64], [4.362, 1.78, 11.261], [9.997, 2.515, 10.215], [6.267, 6.156, 8.423], [3.776, 6.486, 12.948], [4.55, 5.86, 6.514], [2.398, 8.164, 11.357], [10.116, 6.56, 5.527], [7.469, 5.895, 6.207], [5.995, 3.833, 6.984], [8.076, 2.392, 7.442], [6.205, 0.527, 9.675], [6.265, 7.053, 13.848], [9.087, 5.544, 6.318], [9.621, 2.7, 11.824], [3.85, 4.76, 8.685], [8.983, 5.992, 13.501], [9.67, 1.302, 12.691], [5.599, 6.754, 11.072], [10.411, 5.208, 13.571], [6.465, 2.39, 7.466], [8.086, 3.148, 12.078], [0.534, 6.793, 10.037], [3.339, 2.433, 13.923], [6.24, 4.906, 20.68], [8.05, 0.447, 19.97], [4.605, 0.728, 22.315], [8.097, 1.99, 23.894], [6.539, 1.763, 20.333], [0.815, 5.572, 20.184], [6.064, 8.459, 18.079], [6.343, 3.141, 24.323], [4.752, 2.521, 14.636], [2.827, 3.352, 18.948], [9.843, 4.575, 22.791], [10.0, 6.96, 20.043], [4.604, 5.978, 22.309], [9.85, 0.699, 24.268], [1.094, 0.733, 22.31], [4.599, 7.237, 23.891], [0.38, 7.92, 17.736], [7.608, 8.846, 12.727], [9.852, 8.39, 24.321], [8.1, 8.706, 22.508], [4.602, 8.704, 22.502], [2.25, 6.888, 16.13], [4.426, 9.957, 15.144], [4.598, 1.99, 23.894], [2.882, 4.92, 20.629], [4.762, 0.48, 20.156], [8.448, 1.907, 18.587], [2.919, 8.866, 15.805], [9.856, 10.39, 20.698], [1.094, 1.99, 23.892], [6.341, 2.95, 17.215], [1.094, 3.457, 22.501], [1.096, 7.241, 23.888], [2.844, 10.277, 20.618], [6.962, 8.252, 15.91], [5.985, 9.222, 14.33], [6.354, 0.7, 24.265], [4.597, 3.452, 22.499], [2.846, 5.948, 24.253], [9.85, 9.827, 22.794], [8.093, 5.983, 22.31], [2.845, 4.571, 22.788], [8.094, 3.456, 22.503], [1.088, 5.981, 22.308], [6.431, 9.796, 20.653], [2.394, 1.284, 18.4], [4.479, 7.963, 16.793], [6.197, 3.355, 19.191], [9.779, 4.532, 20.71], [2.847, 8.388, 24.319], [1.22, 2.788, 19.992], [3.79, 6.155, 17.392], [9.521, 7.349, 15.847], [6.348, 5.948, 24.267], [1.899, 5.48, 18.245], [6.347, 8.39, 24.324], [8.222, 5.956, 20.14], [6.353, 9.823, 22.796], [8.105, 0.732, 22.312], [1.141, 0.806, 20.123], [8.695, 3.378, 17.291], [6.346, 4.575, 22.793], [0.112, 0.148, 18.373], [9.845, 3.142, 24.321], [2.847, 0.698, 24.261], [8.099, 7.238, 23.895], [2.846, 3.139, 24.319], [3.087, 3.094, 16.879], [10.013, 4.986, 17.735], [1.099, 8.707, 22.497], [9.844, 5.949, 24.263], [2.85, 9.823, 22.794], [0.493, 6.211, 16.76], [5.218, 10.189, 18.398], [7.775, 5.171, 16.035], [7.217, 7.236, 19.1], [7.938, 6.646, 15.1], [2.329, 8.561, 13.929], [8.719, 1.061, 14.402], [5.958, 4.813, 12.748], [4.591, 5.824, 20.355], [4.941, 3.475, 16.166], [9.826, 9.439, 17.322], [4.548, 7.196, 19.127], [4.317, 2.404, 19.754], [0.149, 2.491, 16.846], [8.156, 9.549, 18.204], [4.549, 4.641, 18.647], [4.736, 8.79, 12.686], [7.018, 0.434, 14.125], [9.442, 10.32, 15.58], [1.561, 10.169, 16.34], [8.349, 8.963, 11.158], [1.713, 1.611, 16.633], [8.502, 2.597, 15.285], [1.204, 5.992, 12.868], [7.83, 4.487, 18.792], [0.32, 5.089, 15.129]]}, "run_times": ["melt and quench of 2 cells with the learned potential PET-MAD, 64 runs (170 atoms): 2,412 to 5,219 s each on 4 vCPUs (AMD EPYC, Intel Xeon).", "r²SCAN relaxation, 128 runs (170 atoms): 120 to 754 s each on 16 vCPUs (AMD EPYC, Intel Xeon).", "HSE06 single point, 4 runs (170 atoms): 473 to 785 s each on 16 vCPUs (AMD EPYC, Intel Xeon)."]}